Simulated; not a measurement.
{"formula": "TlAl(CO3)2", "space_group": "R-3", "property": "Bader charges", "method": {"name": "r²SCAN, with Bader's analysis of the density", "program": "our DFT code", "known_error": "In our tests on over 100 crystals, our DFT code's and VASP's mean charges of an element differed by 0.01 e in the median, and by about 0.3 e at most, in perchlorates, where our DFT code's match a calculation with all the electrons."}, "notes": ["A Bader charge is not an oxidation state: in a salt it's usually smaller, and in an alloy it also counts how the atoms share the space.", "Our own script averages the atoms' charges, and gives any maximum of the density on a bond between two like atoms of a non-metal or metalloid to those atoms.", "The values leave out spin–orbit coupling.", "The remaining notes are on the crystal's structure and ground state.", "The gap in r²SCAN is typically 20 to 30% too narrow, by our tests.", "With spin–orbit coupling a gap in r²SCAN is usually too narrow, so it needn't be nearer the real one than the gap without."], "structure": {"cell": {"a": 4.698, "c": 19.049}, "sites": [["Tl", "3a", 0, 0, 0], ["Al", "3b", 0, 0, 0.5], ["C", "6c", 0, 0, 0.222], ["O", "18f", 0.0342, 0.4315, 0.8908]], "relaxed_in": "r²SCAN", "starting_structure": "a calculated one, made by putting other elements into a structure from the Materials Project or the Crystallography Open Database and relaxing it with the learned potential PET-OMat"}, "values": {"mean_charges_e": {"Tl": 0.86, "Al": 2.62, "C": 2.4, "O": -1.38}, "mean_basin_volumes_Å3": {"Tl": 30.1, "Al": 3.2, "C": 3.1, "O": 13.6}}, "ground_state": {"method": "r²SCAN", "program": "our DFT code", "energy_above_hull_meV_per_atom": 0, "magnetic_order": "none"}, "run_times": {"this_property": ["Our DFT code, r²SCAN single point with Bader charges (10 atoms, 320 k-points): 18 s on 4 vCPUs (Intel Xeon)."]}}